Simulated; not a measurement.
{"formula": "RhSn2", "space_group": "Cmce", "property": "Seebeck coefficient against doping and temperature", "of": {"carriers": "holes"}, "method": {"name": "Boltzmann equation at a constant relaxation time, on HSE06's bands with spin–orbit coupling, as our own script fitted them to its levels and r²SCAN's", "program": "The DFT code and BoltzTraP2 26.3.1", "known_error": "In our tests on five undoped semimetals at 300 K, it had the wrong sign in two, and missed the measured coefficients by 8 to 79 μV/K, while it gave another, Fe₂VAl, a false gap of about 1 eV. In later tests with the DFT code on ScAs and WSi₂, whose bands overlap by over 1 eV, it had the right signs, and missed their small coefficients by up to 7 μV/K. Our only test on a doped crystal whose bands overlap by over 0.1 eV in r²SCAN was Cu₃SbSe₄, which is really a semiconductor, and there it missed measured coefficients by up to 370 μV/K."}, "notes": ["Each mass is that of one parabolic band with as many holes and the same conductivity or Seebeck coefficient. Those are of the holes alone, and count the undoped crystal's own among them.", "The values without an axis are for grains of all orientations side by side.", "While one sign of carrier conducts, the coefficient depends on how the relaxation time changes with energy, and not on its length. The second set of values has scattering in proportion to the density of states, which in doped crystals missed measurements by more, nearly always falling short, and sometimes had the wrong sign. Among undoped semimetals it had the measured sign in CoSi, NbP, NbAs, TaAs and ScAs, but on r²SCAN's bands not in Fe₂VAl.", "Doping only moves the Fermi level in the static crystal's bands, which is crude at 10²¹ per cm³. Phonon drag and polarons are left out, and whether the crystal can be so doped or so heated isn't calculated."], "caution": "Some of these results are doubtful; see the notes after them.", "values": {"seebeck_coefficient_microvolt_per_K": null}, "structure": {"cell": {"a": 12.292, "b": 6.325, "c": 6.328}, "sites": [["Rh", "8d", 0.118, 0, 0], ["Sn", "8e", 0.25, 0.247, 0.25], ["Sn", "8f", 0, 0.1636, 0.6634]], "relaxed_in": "r²SCAN", "starting_structure": "a calculated one from the Materials Project"}, "ground_state": {"method": "r²SCAN", "program": "dft", "energy_above_hull_meV_per_atom": 0, "magnetic_order": "none"}, "notes_on_the_results": {"notes": ["The interpolation misses further points by about 30 meV and puts a band edge 41 meV beyond every calculated level, which is more than our check allows. So the figures are only a guide, and aren't counted as this crystal's values.", "The bands are r²SCAN's, corrected by a fit to HSE06's own levels at 62 k-points. Near the edges the fit misses a point that is left out of it by about 24 meV, on average.", "The bands have an overlap of 0.88 eV, against an overlap of 0.63 eV in r²SCAN with spin–orbit coupling. A narrow gap or an overlap can change much with the method, and these results with it.", "Within 0.3 eV of their top, the valence bands have maxima at a point near k = (1, 0.08, 0.42) (4 valleys), at a point near k = (0, 0.36, 0.23) (4 valleys, 0.03 eV lower) and at a point near k = (0, 0, 0.03) (2 valleys, 0.14 eV lower). Here k is in the reciprocal axes of the conventional cell. Near the conduction band's bottom the fit misses one of HSE06's own levels by 31 meV. Valleys with a barrier of under 15 meV between them count as one.", "BoltzTraP2 interpolated the bands from 727 k-points that symmetry leaves distinct, and misses further points in and around the overlap by about 30 meV.", "If the real crystal has a gap, even HSE06 may leave it too narrow or closed, since the structure was relaxed without one, which can move the bonds that set it.", "The undoped crystal's own electrons and holes change the coefficient by 10 μV/K or more up to 10²¹ per cm³ at 300 K, up to 10²¹ at 600 K and up to 10²¹ at 900 K, and the second set's often at heavier doping and lower temperature too. Those values hang on the overlap, and on giving electrons and holes the same relaxation time.", "The undoped values hang on the overlap, and the coefficient above all on the assumption that electrons and holes have the same relaxation time. At 300, 600 and 900 K the two sets disagree even in its sign, so the bands alone don't settle it.", "The highest power factor is sought among the dopings of 10¹⁷ to 10²¹ per cm³ that give the coefficient the carriers' own sign, and leave the Fermi level within 0.5 eV of the overlap. At 300, 600 and 900 K it is still rising at one of those limits. At 300, 600 and 900 K its coefficient is under 100 μV/K in size, so the carriers' own conduction of heat would leave a poor thermoelectric."]}, "run_times": {"this_property": ["r²SCAN+SOC single point with band energies, 15 runs (12 atoms, 200 k-points): from 18 s (bands at 8 k-points) to 50 s (bands at 85 k-points) on 16 vCPUs (AMD EPYC), summing to 9.4 min.", "Gaussian-process model of a hybrid's correction to the bands, 5 runs: 2 to 3 s each on 4 vCPUs (AMD EPYC), summing to 14 s.", "HSE06+SOC single point with band energies, 9 runs (12 atoms, 3×3×3 k-mesh, bands at 6 k-points, light settings): 4.2 to 4.7 min each on 32 vCPUs (AMD EPYC), summing to 40 min.", "BoltzTraP2, band interpolation and Boltzmann transport (12 atoms, 13 bands, 727 irreducible k-points): 23 s on 4 vCPUs (AMD EPYC).", "BoltzTraP2, band interpolation and search for valleys (12 atoms, 13 bands, 727 irreducible k-points): 17 s on 4 vCPUs (AMD EPYC).", "Together these used 24 vCPU-hours."]}}